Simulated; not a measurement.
{"formula": "CeO2", "space_group": "Fm-3m", "property": "the gap in a hybrid made for molecules, with unscreened exchange at long range", "method": {"name": "a long-range corrected hybrid, starting from the crystal as relaxed in r²SCAN", "program": "dft", "settings": {"hybrid": "LC-wPBE"}, "run_in": "LC-ωPBE", "as_run": ["The DFT code calculated the crystal as relaxed in r²SCAN, with no atom moved, in LC-ωPBE, which has no exact exchange at short range and 100% at long range, on PBE."], "in_general": "CAM-B3LYP (Yanai et al., 2004) and LC-ωPBE (Vydrov and Scuseria, 2006) lack a crystal's screening. Spin–orbit coupling and zero-point motion are left out. Allowing for those, in our tests CAM-B3LYP's gaps were 1 to 3 eV too wide in semiconductors and main-group oxides, and LC-ωPBE's 4 to 5, reaching 5 and 7 with partly filled d shells. CAM-B3LYP was within about 1 eV in alkali halides and alkaline-earth fluorides. The DFT code gives the levels and the moments. Our own scripts find the band edges, taking levels between the k-mesh's points from a like hybrid of shorter range."}, "notes": ["The DFT code calculated the crystal as relaxed in r²SCAN, with no atom moved, in LC-ωPBE, which has no exact exchange at short range and 100% at long range, on PBE."], "structure": {"cell": {"a": 5.438}, "sites": [["Ce", "4a", 0, 0, 0], ["O", "8c", 0.25, 0.25, 0.25]], "relaxed_in": "r²SCAN", "starting_structure": "a measured one from the Crystallography Open Database"}, "values": {"band_gap_by_LC-ωPBE_in_eV": 8.67}, "notes_on_the_results": {"notes": ["Band gap (LC-ωPBE): 8.67 eV, indirect, from a point near k = (0.53, 0.53, 0) to L. The least direct gap is 8.89 eV, at a point near k = (0.56, 0.56, 0). r²SCAN's own gap is 2.20 eV, and its least direct gap is 2.30 eV. Here k is in the reciprocal axes of the conventional cell."]}, "run_times": {"this_calculation": ["LC-ωPBE single point (3 atoms, 6×6×6 k-mesh): 26 s on 16 vCPUs (Intel Xeon).", "The DFT code, double-range-separated hybrid single point with band energies (3 atoms, 6×6×6 k-mesh, bands at 4 k-points): 31 s on 16 vCPUs (Intel Xeon).", "Together these used 15 vCPU-minutes."]}}